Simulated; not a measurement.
{"step": "Mo(CH2CHCH2)4* → Mo(CH2CHCH2)3(CH2CHCH)* + H*", "face": "Mo(110)", "about": "Part of a network of reactions for the thermal atomic layer deposition of Mo on itself. The slab was cut from the crystal at rev-vdW-DF2's lattice (a = 3.149 Å), and is 6.7 Å thick, with its lowest 50% of atoms held. In rev-vdW-DF2's tests of this slab with Cl, CO and an adatom, a finer k-mesh than the energies' moved an energy of adsorption by up to 0.03 eV (1.5%), a wider cell (where the site was the same) by 0.02 eV (0.8%), and more held layers by 0.02 eV (0.9%), where the percentages are of those energies' mean size. ", "method": "Plane-wave PAW DFT in our DFT code. rev-vdW-DF2 made the structures and vibrations, from starts that learned potentials proposed, and r²SCAN+rVV10, optB88-vdW and RPBE are single points on those structures. optB88-vdW is close kin to rev-vdW-DF2, so their agreement shows little, and RPBE has no dispersion, so it binds large fragments too weakly. A star marks what is adsorbed. Each fragment is alone in its cell on a clean face, where a film that grows is crowded and rough. Energies are electronic, with no zero-point energy unless they say so. The slab is Mo100, with its lowest 50 atoms held, in a cell of 1.75 nm² by 27.5 Å, with a dipole correction. Its k-mesh is 2×2 shifted for structures and 3×3 for energies, which are extrapolated from a Gaussian smearing of 0.2 eV. Each energy had a search for lower electronic states. rev-vdW-DF2's also tested for a magnet, and the other methods have spin only where it found one. Wavenumbers are with the slab held still, so by the reduced mass the stretch of a bond to one of its atoms is too low, by up to about half where that atom is much the lighter. Reactants and products are each at their lowest found, and apart, from runs that aren't among those timed here. For a metal complex that any cycle doses, a whole silane, H2, O2, O3 and N2O, that is only among the forms in which it lands from the gas. Free molecules and solids were relaxed in rev-vdW-DF2 too, in cells and meshes of their own, and each method has one cutoff for them and the slab. Atoms count as bonded within 1.22 times the sum of their covalent radii plus 0.1 Å, and hollows of different stacking aren't told apart.", "search": "The learned potential PET-MAD began 18 scans and 40 guesses with the bonds half made, and refined the lowest, which it also tried at 24 other places. Another learned potential climbed from 32 copies of the lowest tops. DFT tried 3 of the lowest paths, and a lower one may exist. Moves between sites and conformers are taken to be faster than the step. One calculator jumped between all these structures, which is the likely cause of any warning on its trajectory's energy.", "known_errors": ["Against 15 barriers of small molecules on Ru, Rh, Ir and NiAl, derived from measurements (three are those of functionals that match molecular beams, one of them RPBE), the mean absolute error was 0.41 eV (46% of the mean size) in rev-vdW-DF2, 0.50 (55%) in r²SCAN+rVV10, 0.35 (39%) in optB88-vdW and 0.16 (18%) in RPBE. On average rev-vdW-DF2 put the 7 from the gas 0.56 eV (77%) too low, the 5 splittings on the surface 0.29 eV (31%) too low and the 3 recombinations 0.28 eV (22%) too high. In rev-vdW-DF2, 29 differences between them of over 0.2 eV (0.87 on average) were 58% off, and 86% had the right sign. So rev-vdW-DF2 missed our pass mark (0.2 eV and 25%, with differences under 50% off and 85% right in sign). RPBE met it. Trends between faces are barely tested. No measured case had a halogen, a precursor or a large ligand, or was on Mo or a silicide.", "In all 26 whole reactions that were checked against tabulated enthalpies (of metal halides, carbonyls and RuO₄), all four methods put the way from the gaseous precursor to the film too far uphill, by a mean 1.6 to 1.9 eV a molecule (47% to 57% of the mean size). Their spread doesn't show this error, and how it's shared among the steps is unknown.", "A random 162 steps were searched again on PET-MAD alone, about three times as hard and from another seed. In rev-vdW-DF2 its top was over 0.1 eV lower (about 14% of a typical barrier) in 24, and that much higher in 11. Only 10 of the lower ones were converged saddles that lead to the products, and those were at most 0.5 eV lower.", "As a test of the program alone, VASP made r²SCAN+rVV10 single points on the same structures for 1099 steps of smaller fragments without spin. Its barriers differed from our DFT code's by a mean 0.004 eV (0.6% of their mean size), and by at most 0.03."], "outcome": "The top is a saddle that was converged on DFT's forces, with a negative curvature along its mode. DFT relaxations from its two sides gave the structures before and after it. Those could stop at 0.05 eV/Å, so either may be a shelf and no true minimum.", "top_above_the_reactants_eV": {"rev-vdW-DF2": 0.53, "r²SCAN+rVV10": 0.66, "optB88-vdW": 0.61, "RPBE": 0.92, "range": "0.39 eV, 57% of their mean size (0.13 eV without RPBE)"}, "top_above_the_free_molecule_eV": {"rev-vdW-DF2": -1.88, "r²SCAN+rVV10": -2.29, "optB88-vdW": -1.55, "RPBE": 0.66, "range": "2.95 eV, 185% of their mean size (0.74 eV without RPBE)", "signs": "differ, but only by RPBE's"}, "reaction_energy_eV": {"rev-vdW-DF2": -4.42, "r²SCAN+rVV10": -4.67, "optB88-vdW": -4.1, "RPBE": -3.17, "range": "1.50 eV, 37% of their mean size (0.57 eV without RPBE)", "signs": "agree"}, "rates": {"about": "By transition-state theory, at kT/h over the highest in free energy of the top and the two sides, with no tunnelling, diffusion or count of equivalent paths. Where two fragments meet, a constant is per site, and is to be multiplied by both coverages. The adsorbate's atoms vibrate harmonically on a rigid slab, with imaginary modes and those under 50 cm⁻¹ raised to that, which understates the entropy of what is loosely bound.", "°C": [200, 300, 400], "forward": {"rev-vdW-DF2_zero_point_change_to_the_top_eV": -0.08, "rev-vdW-DF2_prefactor_over_the_top_at_300_°C_per_s": "5.3e+12", "log10_rate_constant_per_s": {"rev-vdW-DF2": [7.9, 8.7, 9.4], "r²SCAN+rVV10": [6.5, 7.6, 8.4], "optB88-vdW": [7.1, 8.1, 8.8], "RPBE": [3.7, 5.3, 6.5], "range": [4.2, 3.4, 2.9], "range_without_RPBE": [1.4, 1.1, 1.0]}}, "backward": {"rev-vdW-DF2_zero_point_change_to_the_top_eV": 0.11, "rev-vdW-DF2_prefactor_over_the_top_at_300_°C_per_s": "2.9e+14", "log10_rate_constant_per_s": {"rev-vdW-DF2": [-39.5, -30.1, -23.4], "r²SCAN+rVV10": [-43.6, -33.4, -26.3], "optB88-vdW": [-37.0, -28.0, -21.6], "RPBE": [-30.4, -22.5, -17.0], "range": [13.2, 10.9, 9.3], "range_without_RPBE": [6.6, 5.4, 4.7]}}, "from_the_gas": {"about": "Of an ideal gas that is trapped at every collision, and then either leaves or takes this step, on 15 sites a nm².", "collisions_per_site_and_s_at_10_Pa": [5000.0, 4500.0, 4200.0], "log10_chance_per_collision": {"rev-vdW-DF2": [0.0, 0.0, 0.0], "r²SCAN+rVV10": [0.0, 0.0, 0.0], "optB88-vdW": [0.0, 0.0, 0.0], "RPBE": [-7.0, -6.5, -6.0], "range": [7.0, 6.5, 6.0], "range_without_RPBE": [0.0, 0.0, 0.0]}}}, "in_rev-vdW-DF2": {"apart": {"Mo(CH2CHCH2)4*": "C to 3 Mo (×3); C to 1 Mo (×2); H to 1 Mo (×3); C to 2 Mo", "Mo(CH2CHCH2)3(CH2CHCH)*": "Mo to 4 Mo; C to 1 Mo (×5); C to 3 Mo (×4); H to 1 Mo (×4); C to 2 Mo (×2)", "H*": "H to 3 Mo"}, "along_the_path": {"before": {"eV_against_the_top_on_the_structures_mesh": 0.0, "parting_C2–H4_Å": 1.23, "bonded": "Mo to 2 Mo; C to 2 Mo (×2); H to 1 Mo (×5); C to 3 Mo (×2); C to 1 Mo (×2)"}, "top": {"eV_against_the_top_on_the_structures_mesh": 0.0, "parting_C2–H4_Å": 1.31, "bonded": "Mo to 2 Mo; C to 2 Mo (×2); H to 1 Mo (×6); C to 3 Mo (×2); C to 1 Mo (×2)"}, "after": {"eV_against_the_top_on_the_structures_mesh": -1.22, "parting_C2–H4_Å": 2.7, "bonded": "Mo to 2 Mo; C to 2 Mo (×2); H to 1 Mo (×4); C to 3 Mo (×2); C to 1 Mo (×2)"}}, "at_the_top": {"bonds_to_the_slab_Å": {"Mo1–Mo(s)": [3.2, 3.25], "C2–Mo(s)": [2.31, 2.52], "H4–Mo(s)": [1.91], "C5–Mo(s)": [2.14, 2.4], "H6–Mo(s)": [2.1], "C7–Mo(s)": [2.46, 2.47, 2.56], "H8–Mo(s)": [2.15], "C10–Mo(s)": [2.23], "H12–Mo(s)": [1.86], "C13–Mo(s)": [2.38, 2.5, 2.51], "H14–Mo(s)": [2.05], "C15–Mo(s)": [2.19], "H28–Mo(s)": [2.16]}, "own_bonds_Å": {"Mo1–C2": 2.27, "Mo1–H4": 1.88, "C2–H4": 1.31, "C2–C5": 1.47, "C5–H6": 1.15, "C5–C7": 1.5, "Mo1–C10": 2.27, "C10–H12": 1.25, "C10–C13": 1.52, "C13–H14": 1.15, "C13–C15": 1.47, "Mo1–C18": 2.37, "Mo1–C21": 2.33, "C18–C21": 1.4, "Mo1–C23": 2.32, "C21–C23": 1.4, "Mo1–C26": 2.31, "Mo1–C29": 2.25, "C26–C29": 1.42, "Mo1–C31": 2.33, "C29–C31": 1.42}, "bader_charge_e": -1.75, "bader_charges_e": {"Mo1": 1.22, "C2": -0.44, "C5": -0.32, "C7": -0.39, "C10": -0.42, "C13": -0.34, "C15": -0.26, "C18": -0.16, "C21": -0.07, "C23": -0.18, "C26": -0.2, "C29": -0.11, "C31": -0.17}, "work_function_eV": {"clean": 4.84, "with_it": 3.89}, "d_band_centre_of_the_bonded_atoms_when_clean_eV": -0.2, "largest_move_of_a_slab_atom_Å": 0.22, "wavenumbers_cm-1": "280i 48 58 69 91 120 125 144 153 187 197 200 209 244 279 302 308 317 330 337 348 357 371 404 432 459 478 504 518 529 543 548 594 695 699 713 751 771 789 797 802 833 855 861 873 882 896 906 915 930 941 965 981 986 996 999 1016 1022 1028 1039 1071 1077 1164 1175 1191 1207 1215 1223 1267 1273 1342 1361 1368 1371 1384 1415 1458 1462 1507 1548 1631 2391 2409 2572 2642 2926 2944 2975 2978 3018 3019 3029 3044 3046 3065 3070 3089 3111 3118", "structure_Å": "Mo1 0.00 0.00 3.05; C2 -1.70 1.12 2.05; H3 -2.10 1.97 2.62; H4 -0.44 1.45 1.93; C5 -2.59 -0.02 1.80; H6 -2.20 -1.08 2.04; C7 -4.09 0.11 1.88; H8 -4.53 -0.92 2.09; H9 -4.51 0.78 2.65; C10 1.14 -1.84 2.36; H11 1.92 -2.01 3.13; H12 2.05 -1.50 1.58; C13 0.62 -3.19 1.90; H14 1.48 -3.95 2.01; C15 -0.63 -3.85 2.32; H16 -1.38 -3.23 2.82; H17 -0.51 -4.83 2.80; C18 0.04 -1.61 4.79; H19 1.01 -1.98 5.14; H20 -0.65 -2.38 4.45; C21 -0.44 -0.40 5.30; H22 0.16 0.19 6.00; C23 -1.59 0.18 4.73; H24 -1.95 1.15 5.06; H25 -2.37 -0.49 4.33; C26 2.19 0.72 2.91; H27 2.99 -0.02 2.97; H28 2.36 1.54 2.16; C29 1.59 1.19 4.10; H30 1.90 0.82 5.08; C31 0.52 2.10 3.92; H32 -0.06 2.43 4.78; H33 0.59 2.83 3.10; Mo(s) -0.14 1.16 0.07; Mo(s) 0.81 -1.34 0.21; Mo(s) -2.84 1.15 0.04; Mo(s) -1.89 -1.42 -0.01; Mo(s) -5.53 1.19 0.07; Mo(s) -4.68 -1.38 -0.01; Mo(s) 1.77 -4.03 -0.01; Mo(s) -1.01 -3.94 0.16; Mo(s) 2.63 1.17 0.05"}}, "notes": ["Mo(CH2CHCH2)4* is taken as it lands from the gas, with no full bond from its Mo to the slab. A form with one may be much lower, and may be the one in which it lands on another face.", "Whatever has over nine atoms other than H is in a wider cell than the rest. Each energy is taken against its own cell's clean slab."], "run_times": ["a search for a fragment's poses with the learned potential PET-MAD (133 atoms): 1,931 s on 16 vCPUs (AMD EPYC).", "a search for a step's saddles with the learned potential PET-MAD (133 atoms): 3,829 s on 16 vCPUs (AMD EPYC).", "rev-vdW-DF2 search for a saddle and its ends in our DFT code, with the learned potential PET-MAD choosing the steps, 2 runs (133 atoms): 2,189 to 7,011 s each on 16 vCPUs (AMD EPYC).", "rev-vdW-DF2 relaxation of a slab in our DFT code (100 atoms): 112 s on 16 vCPUs (AMD EPYC).", "rev-vdW-DF2 single point on a slab in our DFT code, with a search for lower electronic states, 2 runs (100 atoms): 46 to 698 s each on 16 vCPUs (AMD EPYC).", "r²SCAN+rVV10 single point on a slab in our DFT code, with a search for lower electronic states, 2 runs (100 to 133 atoms): 342 to 529 s each on 16 vCPUs (AMD EPYC).", "optB88-vdW single point on a slab in our DFT code, with a search for lower electronic states, 2 runs (100 to 133 atoms): 82 to 192 s each on 16 vCPUs (AMD EPYC).", "RPBE single point on a slab in our DFT code, with a search for lower electronic states, 2 runs (100 to 133 atoms): 78 to 136 s each on 16 vCPUs (AMD EPYC).", "searches for saddles and their ends with a learned potential, and not DFT (133 atoms): 27 s on one shared H100.", "a run of our DFT code that needed more memory (133 atoms): 413 s on 16 vCPUs (AMD EPYC).", "rev-vdW-DF2 single point on a slab in our DFT code, with a search for lower electronic states (133 atoms): 281 s on 32 vCPUs (AMD EPYC).", "rev-vdW-DF2 force constants of an adsorbate by finite differences in our DFT code, 6 runs (133 atoms): 1,753 to 2,250 s each on 16 vCPUs (AMD EPYC)."]}